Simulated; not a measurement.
{"material": "amorphous SiO₂/largely crystalline HfO₂ with an oxide layer of 75% Sr and 25% Pr", "family": "dipole layers between amorphous silica and largely crystalline hafnia", "design": {"dopant": "Sr", "codopant": "Pr", "share": 25}, "added_cations_1e14_per_cm2": {"Pr": 1.81, "Sr": 5.44}, "method": "Learned potentials made this structure. NEP89 quenched the two films, and PET-MAD relaxed them, and then, with every mass set to 25 u, melted the middle of the stack at 5000 K, held it at 3200 K for 4.5 ps, cooled it to 1400 K in 9 ps and then to 100 K, and relaxed it. r²SCAN in our DFT code at 500 eV (PAW, Γ point, dipole correction) then relaxed it for up to 12 steps, towards 0.12 eV/Å. Atoms tagged 0 stayed where the potentials put them, and those tagged 2 moved as one body. The undoped stacks' and crystalline oxides' values were calculated beforehand in our DFT code, with the same PAW files. A threshold shift is the vacuum step of a blank, which is the same stack with a layer of HfO₂, less this stack's. The learned potential is poor for open 4f shells, so it melted La in place of Pr, and only the DFT relaxation tells the two apart. There Pr is trivalent, with its 4f electrons held in the core, so their levels are left out of the gap.", "check_against_measurements": "This method missed its check: for six elements, differences between mean shifts were 0.32 V off, where 0.25 was allowed and predicting no change gives 0.44. That supports a large change's direction, and not its size. The other quantities are unchecked. No measured shift was compared for Pr. Measured with Sr alone, in other stacks: the most negative of five caps of unknown dose (Kirsch et al., Applied Physics Letters, 2008), whose shifts were 0.25 to 0.6 V in size (Sivasubramani et al., VLSI Symposium 2007).", "limits": "There is no silicon channel, gate metal or fixed charge, and the layer was put at the interface by hand. The potentials have no explicit long-range electrostatics. PET-MAD's energies favour large dipoles more than r²SCAN's do, so it probably exaggerates differences between layers. The slab's free faces can set its gap. The melt's height is fixed by an assumed volume for each oxide, which the added thickness mostly repeats.", "note": "This is one small glass. Its step scatters from glass to glass by 0.6 to 1.2 V, depending on the layer, so only the mean of many is a prediction. A state's shares are as our DFT code divides it among the atoms, and another division would give other shares.", "caution": "Some of these results are doubtful; see the notes after them.", "zero_of_the_shifts": "The blank only adds HfO₂ to HfO₂, which should shift nothing, yet its vacuum step lies 0.26 ± 0.05 V from that of the stack with no layer, for an unknown cause. So the zero of these shifts is unsure by about that much, and those from the blank were mostly more negative than the measured ones.", "threshold_shift_of_all_cells_V": {"mean": -0.888, "standard_error": 0.077, "cells": 127, "mean_from_the_stack_with_no_layer": -0.621}, "r2SCAN": {"vacuum_step_hafnia_less_silica_eV": -0.864, "slab_gap_eV": 4.153, "highest_filled_state_shares": {"Si": 0.05, "O": 0.94, "Hf": 0.0, "Sr": 0.01, "Pr": 0.0}, "lowest_empty_state_shares": {"Si": 0.0, "O": 0.39, "Hf": 0.6, "Sr": 0.0, "Pr": 0.0}, "threshold_shift_V": -0.737, "largest_force_left_eV_per_angstrom": 0.068, "dopants": {"Pr": {"effective_coordination_number": 5.38, "oxygen_bond_angstrom": 2.415, "share_of_its_oxygens_on_Si": 0.36, "share_of_its_oxygens_on_Hf": 0.82}, "Sr": {"effective_coordination_number": 5.05, "oxygen_bond_angstrom": 2.538, "share_of_its_oxygens_on_Si": 0.52, "share_of_its_oxygens_on_Hf": 0.6}}, "Si_O_Si_bridges": 42, "oxygens_on_one_Si": 12, "O_O_bonds": 0}, "structure_from_the_learned_potentials": {"cell_angstrom": [10.5, 10.5, 29.0], "elements": "Si Si Si Si O Si O O O O O O O O Si O Si O O O O Si Si O Si O Si Si O Si O Si O O Si O O Si Si O Si O O O Si O Si O O O O O O O O Si O O O Si O O O O O O Si O O O Si O O O O Hf Hf Hf O O Hf O Hf O Hf O O Hf O O Hf Hf O O Hf Hf O O Hf Hf O O O O Hf O O Hf O Hf O O Hf O O O O O O O Hf O O O O Hf Hf O O O O O Hf Hf O O O O O O O O Hf Hf O Sr Sr O O Sr O O O Sr O Sr O Pr Sr Pr O", "tags": "10110101010010101001100110010000001010010001110011011111001011010101111012222222211112211112212111111122111221212121221211121121221112221212222211111111111111111", "positions_angstrom": [[4.108, 1.118, 10.803], [0.029, 0.477, 6.112], [5.326, 8.746, 14.802], [1.336, 0.884, 9.699], [0.359, 4.674, 5.473], [8.961, 1.608, 10.249], [9.82, 3.483, 7.495], [8.176, 1.643, 11.689], [0.684, 6.24, 7.682], [7.479, 8.058, 12.675], [0.181, 1.954, 5.46], [3.672, 9.9, 7.764], [10.43, 7.284, 10.076], [10.15, 7.222, 5.484], [4.358, 3.98, 9.354], [7.643, 7.976, 5.562], [10.377, 6.0, 9.082], [6.54, 6.491, 7.36], [8.519, 3.264, 5.192], [5.296, 7.987, 9.012], [0.801, 8.693, 12.277], [5.299, 6.483, 8.371], [2.772, 0.63, 7.162], [4.683, 8.724, 13.353], [7.785, 2.954, 12.647], [7.267, 3.893, 7.414], [9.726, 9.904, 8.633], [1.843, 4.742, 10.92], [4.418, 3.445, 7.863], [9.18, 8.419, 5.988], [9.658, 9.838, 5.312], [4.358, 3.107, 6.293], [4.987, 6.878, 5.281], [2.139, 1.494, 8.391], [9.34, 5.181, 13.252], [1.559, 10.446, 6.32], [4.564, 1.171, 12.326], [0.732, 6.16, 6.052], [6.57, 6.749, 5.771], [3.084, 8.537, 10.147], [3.713, 6.039, 5.944], [9.44, 8.628, 7.607], [3.912, 6.239, 7.548], [4.538, 2.698, 10.357], [4.132, 9.184, 9.193], [4.92, 10.479, 9.97], [8.556, 4.02, 8.369], [9.779, 0.637, 7.556], [2.507, 0.902, 10.794], [0.794, 3.551, 16.508], [2.232, 6.563, 5.551], [0.082, 1.762, 10.269], [5.401, 5.274, 9.493], [2.077, 5.923, 18.03], [8.332, 2.916, 9.529], [0.571, 7.294, 11.595], [7.074, 5.351, 5.121], [8.817, 5.601, 8.692], [8.674, 4.216, 12.13], [9.993, 3.36, 5.883], [0.473, 4.763, 10.012], [2.232, 3.704, 12.097], [3.708, 4.437, 5.596], [0.689, 9.925, 9.332], [3.584, 1.677, 6.204], [1.895, 6.267, 11.569], [7.146, 3.866, 5.789], [2.978, 4.668, 9.774], [6.392, 7.464, 15.053], [8.648, 0.063, 9.706], [7.795, 7.51, 14.115], [5.812, 2.971, 5.559], [8.225, 3.338, 16.778], [0.743, 6.73, 23.826], [7.746, 6.73, 23.819], [4.246, 0.111, 22.349], [5.995, 2.776, 23.449], [7.745, 0.113, 22.35], [5.995, 4.246, 22.056], [9.497, 6.775, 21.863], [9.494, 2.775, 23.456], [6.246, 3.379, 12.641], [2.44, 1.678, 19.722], [5.586, 3.168, 18.595], [9.64, 2.704, 15.501], [5.996, 6.774, 21.863], [9.496, 4.247, 22.065], [2.803, 7.407, 16.61], [1.208, 8.749, 16.658], [10.175, 0.844, 15.243], [4.261, 3.217, 12.842], [7.746, 5.361, 22.346], [7.741, 3.923, 23.876], [0.441, 2.673, 19.471], [0.746, 5.363, 22.352], [9.456, 1.267, 19.753], [4.111, 5.83, 19.979], [1.89, 6.948, 14.933], [0.833, 4.272, 18.352], [2.265, 6.924, 19.805], [6.178, 5.57, 17.851], [3.013, 8.329, 18.613], [2.492, 1.527, 21.866], [2.494, 9.499, 22.065], [7.62, 4.283, 18.442], [0.874, 0.29, 20.262], [6.075, 0.309, 18.006], [0.743, 0.113, 22.352], [5.997, 1.524, 21.866], [6.134, 1.394, 19.583], [2.491, 6.778, 21.868], [2.41, 0.629, 18.055], [4.245, 5.362, 22.347], [9.831, 0.136, 18.152], [4.247, 6.728, 23.822], [3.944, 2.843, 14.716], [9.494, 9.498, 22.06], [4.246, 3.921, 23.874], [2.82, 3.43, 18.775], [5.996, 9.496, 22.059], [4.324, 4.753, 18.277], [7.739, 0.205, 20.272], [7.78, 5.542, 20.207], [0.744, 1.481, 23.827], [0.776, 5.5, 20.232], [9.394, 6.747, 19.675], [2.495, 2.775, 23.452], [4.221, 8.686, 16.011], [7.744, 9.172, 23.876], [0.742, 9.173, 23.877], [3.905, 5.521, 16.413], [0.554, 8.06, 19.618], [1.086, 9.649, 18.404], [2.494, 8.026, 23.453], [4.246, 9.17, 23.876], [0.745, 3.924, 23.879], [8.243, 7.961, 18.748], [7.745, 1.481, 23.826], [4.236, 0.779, 20.202], [4.244, 1.479, 23.821], [2.495, 4.248, 22.063], [9.494, 1.526, 21.869], [5.995, 8.024, 23.449], [9.494, 8.025, 23.449], [10.292, 4.265, 14.188], [6.579, 10.22, 12.471], [6.003, 4.924, 15.133], [8.146, 5.866, 14.157], [4.245, 5.164, 13.306], [6.046, 7.581, 19.531], [9.515, 5.246, 18.268], [7.957, 2.613, 19.526], [8.139, 2.547, 14.141], [4.366, 0.812, 16.374], [6.174, 10.112, 15.019], [4.262, 7.115, 11.748], [10.099, 6.41, 12.58], [0.449, 9.216, 14.478], [7.96, 9.676, 16.875], [2.174, 4.732, 14.668], [8.907, 8.332, 14.954]]}, "structure_after_r2SCAN": {"cell_angstrom": [10.5, 10.5, 29.0], "elements": "Si Si Si Si O Si O O O O O O O O Si O Si O O O O Si Si O Si O Si Si O Si O Si O O Si O O Si Si O Si O O O Si O Si O O O O O O O O Si O O O Si O O O O O O Si O O O Si O O O O Hf Hf Hf O O Hf O Hf O Hf O O Hf O O Hf Hf O O Hf Hf O O Hf Hf O O O O Hf O O Hf O Hf O O Hf O O O O O O O Hf O O O O Hf Hf O O O O O Hf Hf O O O O O O O O Hf Hf O Sr Sr O O Sr O O O Sr O Sr O Pr Sr Pr O", "tags": "10110101010010101001100110010000001010010001110011011111001011010101111012222222211112211112212111111122111221212121221211121121221112221212222211111111111111111", "positions_angstrom": [[4.068, 1.142, 10.824], [0.029, 0.477, 6.112], [5.336, 8.89, 14.775], [1.327, 0.892, 9.695], [0.359, 4.674, 5.473], [8.971, 1.627, 10.259], [9.82, 3.483, 7.495], [8.244, 1.716, 11.729], [0.684, 6.24, 7.682], [7.436, 8.178, 12.611], [0.181, 1.954, 5.46], [3.672, 9.9, 7.764], [10.443, 7.344, 10.024], [10.15, 7.222, 5.484], [4.344, 3.994, 9.349], [7.643, 7.976, 5.562], [10.371, 6.025, 9.081], [6.54, 6.491, 7.36], [8.519, 3.264, 5.192], [5.282, 7.991, 9.012], [0.799, 8.806, 12.212], [5.299, 6.483, 8.371], [2.772, 0.63, 7.162], [4.675, 8.846, 13.333], [7.776, 3.078, 12.599], [7.267, 3.893, 7.414], [9.726, 9.904, 8.633], [1.843, 4.817, 10.928], [4.418, 3.445, 7.863], [9.18, 8.419, 5.988], [9.658, 9.838, 5.312], [4.358, 3.107, 6.293], [4.987, 6.878, 5.281], [2.139, 1.494, 8.391], [9.315, 5.32, 13.177], [1.559, 10.446, 6.32], [4.493, 1.228, 12.354], [0.732, 6.16, 6.052], [6.57, 6.749, 5.771], [3.062, 8.548, 10.138], [3.713, 6.039, 5.944], [9.44, 8.628, 7.607], [3.912, 6.239, 7.548], [4.494, 2.7, 10.334], [4.12, 9.192, 9.199], [4.885, 10.491, 10.002], [8.556, 4.02, 8.369], [9.779, 0.637, 7.556], [2.472, 0.91, 10.812], [0.783, 3.842, 16.452], [2.232, 6.563, 5.551], [0.088, 1.788, 10.258], [5.406, 5.268, 9.482], [2.069, 6.222, 17.982], [8.321, 2.914, 9.524], [0.583, 7.4, 11.547], [7.074, 5.351, 5.121], [8.817, 5.601, 8.692], [8.634, 4.354, 12.061], [9.993, 3.36, 5.883], [0.471, 4.808, 10.03], [2.227, 3.796, 12.125], [3.708, 4.437, 5.596], [0.69, 9.936, 9.321], [3.584, 1.677, 6.204], [1.892, 6.344, 11.565], [7.146, 3.866, 5.789], [2.978, 4.702, 9.782], [6.393, 7.604, 15.004], [8.658, 0.08, 9.716], [7.784, 7.652, 14.054], [5.812, 2.971, 5.559], [8.229, 3.632, 16.726], [0.737, 7.082, 23.776], [7.74, 7.082, 23.769], [4.24, 0.463, 22.298], [5.989, 3.127, 23.399], [7.739, 0.465, 22.3], [5.989, 4.598, 22.006], [9.492, 7.126, 21.813], [9.488, 3.127, 23.406], [6.217, 3.384, 12.494], [2.428, 1.982, 19.672], [5.585, 3.478, 18.556], [9.642, 2.943, 15.462], [5.99, 7.126, 21.813], [9.49, 4.598, 22.015], [2.752, 7.642, 16.546], [1.228, 9.067, 16.563], [10.128, 1.072, 15.167], [4.243, 3.297, 12.84], [7.74, 5.713, 22.296], [7.735, 4.275, 23.826], [0.428, 2.982, 19.413], [0.74, 5.715, 22.302], [9.451, 1.57, 19.703], [4.106, 6.147, 19.928], [1.846, 7.163, 14.879], [0.822, 4.572, 18.3], [2.257, 7.239, 19.753], [6.16, 5.858, 17.773], [2.999, 8.622, 18.541], [2.486, 1.878, 21.816], [2.488, 9.851, 22.015], [7.628, 4.596, 18.394], [0.872, 0.597, 20.2], [6.102, 0.604, 17.959], [0.737, 0.465, 22.302], [5.991, 1.875, 21.816], [6.137, 1.705, 19.529], [2.486, 7.129, 21.818], [2.413, 0.931, 18.008], [4.239, 5.714, 22.297], [9.829, 0.453, 18.087], [4.241, 7.08, 23.772], [3.919, 2.97, 14.712], [9.488, 9.849, 22.01], [4.24, 4.272, 23.824], [2.806, 3.741, 18.75], [5.99, 9.847, 22.009], [4.313, 5.041, 18.237], [7.735, 0.524, 20.224], [7.769, 5.873, 20.147], [0.739, 1.832, 23.777], [0.769, 5.824, 20.178], [9.393, 7.062, 19.622], [2.489, 3.127, 23.402], [4.254, 8.843, 15.996], [7.738, 9.524, 23.826], [0.736, 9.525, 23.827], [3.85, 5.715, 16.342], [0.548, 8.374, 19.538], [1.079, 9.961, 18.328], [2.488, 8.377, 23.403], [4.24, 9.522, 23.826], [0.739, 4.275, 23.829], [8.248, 8.268, 18.678], [7.739, 1.832, 23.776], [4.235, 1.102, 20.151], [4.238, 1.83, 23.771], [2.489, 4.6, 22.013], [9.489, 1.878, 21.819], [5.99, 8.376, 23.399], [9.488, 8.376, 23.399], [10.312, 4.428, 14.09], [6.553, 10.345, 12.438], [6.014, 5.071, 15.157], [8.141, 6.011, 14.102], [4.269, 5.248, 13.277], [6.043, 7.904, 19.469], [9.513, 5.559, 18.215], [7.961, 2.924, 19.459], [8.092, 2.82, 14.138], [4.368, 0.989, 16.342], [6.186, 10.259, 14.962], [4.292, 7.198, 11.761], [10.06, 6.547, 12.498], [0.399, 9.418, 14.399], [7.982, 9.949, 16.809], [2.174, 4.92, 14.624], [8.89, 8.504, 14.875]]}, "notes_on_the_results": {"known_limit": "Where our DFT code holds a lanthanide's 4f shell in the core, it uses pslibrary's PAW files with an added f projector. That projector was set by agreement with VASP, so a repeat in VASP isn't wholly independent. "}, "run_times": ["melt and quench of 2 cells with the learned potential PET-MAD, 64 runs (161 atoms): 2,069 to 5,123 s each on 4 vCPUs (AMD EPYC, Intel Xeon).", "r²SCAN relaxation in our DFT code, 127 runs (161 atoms): 134 to 1,292 s each on 16 vCPUs (AMD EPYC, Intel Xeon).", "HSE06 single point in our DFT code, 4 runs (161 atoms): 418 to 782 s each on 16 vCPUs (AMD EPYC, Intel Xeon)."]}